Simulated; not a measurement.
{"film": "amorphous In–Ga–Zn oxide (In:Ga:Zn = 1:1:2)", "defect": "one H in an oxygen vacancy", "method": "Plane-wave PAW DFT in VASP 6.6.1, with the potentials In_d, Ga_d_GW, Zn, O and H, at 450 eV, in a periodic amorphous cell of about 72 metal atoms, made self-consistent at the one k-point (¼, ¼, ¼). Each run begins with a rough one in PBEsol, which in a charged cell gives a BRMIX warning, as it starts from neutral atoms. Every run is a single point at a structure that r²SCAN relaxed in our DFT code, in a cell that a learned potential had quenched. A defect's structure is a minimum from a search about one site. It needn't be the lowest there, nor its charge the stable one. The cell has one defect for about 100 O, and a uniform background cancels any charge. Its O are matched to the perfect film's by the least movement, which also names any vacant site, and a distance from the defect is from the nearest of that site and its H. r²SCAN and LAK are meta-GGAs, and HSE06 is a screened hybrid. A shift is a core electron's binding energy, as XPS sees it, less its element's mean in the perfect cell. An initial-state shift has no hole, and is that of the depth of r²SCAN's 1s level, for the metals too. A shift with the hole comes from the cost in total energy of taking an electron from one atom's O 1s, In 3d, Ga 2p or Zn 2p shell and out of the cell, while the valence electrons relax, without spin, and the atoms and the other core electrons are held. That cost less the 1s level's depth is set against its mean over eight O, or two atoms of that metal, drawn at random from the perfect cell, and the difference is added to the initial-state shift. A defect's cell is aligned with the perfect one on the levels of the half of the atoms that lie furthest from the defect. The atoms described are any hydroxyl's O, the nearest metal to any H on metal and, where electrons are trapped, the nearby metal or pair of metals whose spheres gain most s electrons in r²SCAN. Beside an H, those must also match the metals that hold the electrons in our DFT code. If that leaves no O or no metal, the most changed one is added, which is that within 4 Å whose 1s level the defect moves most, up or down. In, Ga and Zn count as bonded to O within 2.65, 2.35 and 2.5 Å, and to H within 2.45, 2.2 and 2.25, and H to O within 1.3.", "film's_making": "The film is modelled by 8 cubic, periodic and stoichiometric cells of 162 atoms, with no surface and no hydrogen of their own. A learned potential cooled each from a melt, at 30 K/ps from 1,900 to 700 K, at no pressure. Most compositions were cooled more slowly, but those like this one then tend to crystallise. r²SCAN relaxed the cells to zero pressure, though a cube keeps a shear stress of about 1 GPa, and aged them: it put a vacancy (neutral, and +2) or a proton at each O, or a hydride beside each metal atom, relaxed, undid that and relaxed again, and kept any form that was over 0.04 eV lower with no O–O or metal–metal bond. A wider search can still find lower ones. A sputtered or ALD film isn't made so, and its structure may differ.", "known_errors": "An initial-state shift can have the wrong sign beside a defect: in our first 450 or so defects, r²SCAN's hole added 0.4 to 1.0 eV at a hydroxyl, and took 0.3 to 1.0 eV from a metal with trapped electrons, 0.2 ± 0.1 from a hydride's metal and 0.1 ± 0.2 from an O beside a vacancy. Beside a charged defect that was alone, with no free carriers, the shifts would be roughly 0.2 eV higher for each positive charge and lower for each negative one, which can be 100% of them, and that isn't added. The few drawn atoms leave the zero of the shifts with a hole unsure by about 0.04 eV, or 8% of a shift of 0.5 eV. In five defects' cells, a cutoff of 600 eV or four k-points moved r²SCAN's shifts by at most 0.01 eV, or 2% of their mean size. Between gases, such shifts were within about 5% of those of PySCF with all electrons, though each metal had only two or three gases. No larger cell was tried, and no second code has repeated a film.", "lab_check": "Against hydroxyls' measured O 1s shifts in eight crystalline hydroxides and oxyhydroxides, r²SCAN's were 14% (0.16 eV) off on average, mostly too small, which passes our bar of 25%. LAK's and HSE06's were 12% off. In amorphous InGaZnO₄, ZnGa₂O₄ and ZnAl₂O₄, seven separations of O 1s from a metal's line, less the same in that metal's own oxide, were 92% (0.23 eV) off in r²SCAN, which misses that bar, though the sources themselves scatter by 0.1 to 0.3 eV. The shifts of metal–metal bonds in GaSe and InSe had the right sign and were 33% too small, but are too few for a test. No shift at a vacancy or a hydride was checked.", "series": "XPS shifts: single H atoms in oxygen vacancies in amorphous In–Ga–Zn oxide (In:Ga:Zn = 1:1:2)", "cell": {"name": "cell 7, site 125", "atoms_with_no_defect": "In18 Ga18 Zn36 O90", "side_Å": 12.91, "film's_density_g/cm³": 5.67}, "charge": "+1", "hydrogen_is": "H on metal", "metals_about_the_vacant_site_in_the_perfect_film": "InZn2", "atoms_within_4_Å_of_the_defect_or_described_below,_by_their_numbers_in_this_cell,_xyz_in_Å": "the vacant site: -0.66 0.11 0.48; H 161: 0.00 0.00 0.00; Zn 39: 1.12 -0.15 1.22; Zn 50: -0.68 -1.68 -0.04; O 120: -2.29 1.68 -0.42; O 159: 0.84 -2.11 1.29; O 157: -2.59 -1.75 0.44; In 2: -3.20 0.97 1.26; O 133: -1.52 2.51 2.02; O 90: 0.99 0.81 2.90; O 74: -1.29 -1.18 -2.60; Ga 29: -1.44 3.16 0.21; O 99: 3.13 -0.55 0.88; Ga 18: -0.49 1.83 3.41; O 93: -0.46 -3.41 -1.05; O 107: 1.47 -2.09 -2.74; O 151: 3.04 1.64 -1.61; Zn 68: -3.65 0.97 -1.75; Ga 25: -1.23 0.25 -3.68; Zn 53: -2.31 -0.95 3.84; Ga 31: -0.31 -2.68 -2.81; O 112: -3.77 -0.20 2.82; O 97: -0.16 3.82 -0.87; O 96: -1.79 -2.69 3.00; Ga 30: 3.92 0.41 -0.55", "atoms": [{"line": "O 1s of atom 112", "is": "the most changed O within 4 Å", "neighbours_(and_how_many_O_each_metal_has)": "Zn at 1.93 Å (4 O), Zn at 1.96 Å (4 O), In at 2.03 Å (5 O)", "from_the_defect_Å": 3.91, "in_the_perfect_film": "Zn at 1.91 Å (4 O), Zn at 1.93 Å (4 O), In at 2.06 Å (5 O)", "moved_from_there_Å": 0.35, "initial-state_shift_in_r²SCAN_eV": 0.02, "of_which_the_change_from_the_perfect_film_eV": 0.27, "shift_with_the_hole_eV": {"r²SCAN": -0.19, "LAK": -0.2, "HSE06": -0.2}}, {"line": "Zn 2p of atom 39", "is": "the nearest metal to an H on metal", "neighbours": "O at 1.94, 1.98 and 2.08 Å; H at 1.66 Å; nearest metal Zn at 2.68 Å", "from_the_defect_Å": 1.66, "in_the_perfect_film": "O at 1.94, 1.94, 1.97 and 2.20 Å; nearest metal Zn at 2.81 Å", "moved_from_there_Å": 0.19, "initial-state_shift_in_r²SCAN_eV": 0.79, "of_which_the_change_from_the_perfect_film_eV": 0.57, "shift_with_the_hole_eV": {"r²SCAN": 0.56, "LAK": 0.54, "HSE06": 0.6}}], "other_atoms_within_4_Å": {"columns": "the atom (and its neighbours), its distance from the defect in Å, its initial-state shift in r²SCAN, and the change in that from the perfect film, in eV", "rows": ["Zn 50 (3 O and 1 H, was 4 O) 1.81 0.56 0.50", "O 120 (InGaZn, was InGaZn2) 2.44 -0.21 0.27", "O 159 (In2Zn2) 2.61 -0.19 -0.01", "O 157 (GaZn2, was InGaZn2) 2.68 0.16 -0.09", "In 2 (5 O) 2.80 0.36 0.27", "O 133 (In2Ga2, was InGa2) 2.98 0.64 0.19", "O 90 (Ga2Zn) 3.01 0.49 0.07", "O 74 (Ga2) 3.14 -0.47 -0.03", "Ga 29 (4 O) 3.16 0.30 0.30", "O 99 (In2GaZn) 3.30 0.99 0.10", "Ga 18 (4 O) 3.41 0.03 0.04", "O 93 (Ga2Zn2) 3.60 0.30 -0.13", "O 107 (Ga2Zn) 3.75 0.15 -0.08", "O 151 (Ga2Zn) 3.81 0.62 0.05", "Zn 68 (4 O) 3.83 -0.35 -0.63", "Ga 25 (4 O) 3.89 -0.14 -0.12", "Zn 53 (4 O) 3.89 0.15 -0.08", "Ga 31 (4 O) 3.89 -0.21 -0.07", "O 97 (InGaZn) 3.92 0.17 0.08", "O 96 (InGaZn2) 3.94 0.14 -0.10", "Ga 30 (4 O) 3.98 0.45 0.09"]}, "initial-state_shifts_in_r²SCAN_of_the_cell's_89_O": {"mean_change_from_the_perfect_film_of_the_13_within_4_Å_eV": 0.05, "greatest_eV": {"here": 0.99, "at_the_same_sites_in_the_perfect_film": 0.89}, "number_over_+0.8_eV": {"here": 2, "at_the_same_sites_in_the_perfect_film": 2}}, "rough_addition_to_the_shifts_beside_the_defect_if_it_were_alone,_with_no_background_or_free_carriers,_as_a_point_charge_in_the_film's_calculated_static_permittivity_eV": 0.23, "mean_seconds_for_one_hole_on_16_vCPUs,_with_the_last_two_starting_from_r²SCAN's_orbitals": {"the start in PBEsol": 250, "r²SCAN": 440, "LAK": 476, "HSE06": 2343}, "run_times": ["r²SCAN ground state, with core levels and field gradients, in VASP, 2 runs (162 atoms): 710 to 844 s each on 16 vCPUs (AMD EPYC).", "single points with a core hole in r²SCAN, then LAK, then HSE06, in VASP, 2 runs (162 atoms): 2,509 to 4,510 s each on 16 vCPUs (AMD EPYC, Intel Xeon).", "LAK ground state, with core levels and field gradients, in VASP (162 atoms): 793 s on 16 vCPUs (AMD EPYC).", "HSE06 ground state, with core levels and field gradients, in VASP (162 atoms): 2,850 s on 16 vCPUs (AMD EPYC)."]}